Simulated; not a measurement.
{"formula": "Zr3Pd4Bi2Sb2", "space_group": "I-42m", "property": "large polarons", "method": {"name": "r²SCAN, by Fröhlich's model and Feynman's solution of it, from the band masses, the Born charges and the vibrations at Γ", "program": "dft", "known_error": "In our tests on six simple semiconductors and halides, the electrons' coupling lay within 20% of the value that follows from measurements in five (listed by Devreese, arXiv:cond-mat/0004497) and was half of it in CuCl (whose measured phonon we took from memory), and holes, edges of d or f bands and compounds of Pb, Bi or Po weren't tested."}, "notes": ["Spin–orbit coupling is left out. Where an edge is made of the levels of Bi or Sb, other than s levels, it can change that carrier's mass severalfold, and the other values change with the mass.", "Masses are in electron masses, at the polar phonons' energy from each band edge, and α is the Fröhlich coupling. The model leaves out short-range forces, which can trap a carrier whatever its α.", "Here k is in the reciprocal vectors of the cell that is given."], "caution": "Some of these results are doubtful; see the notes after them.", "structure": {"cell": {"a": 6.44, "c": 12.498}, "sites": [["Zr", "2a", 0, 0, 0], ["Zr", "4d", 0, 0.5, 0.25], ["Pd", "8i", 0.2362, 0.2362, 0.1255], ["Bi", "4e", 0, 0, 0.2669], ["Sb", "4c", 0, 0.5, 0]], "relaxed_in": "r²SCAN", "starting_structure": "a calculated one from the Open Quantum Materials Database"}, "values": {"electron_frohlich_coupling": 0.133, "electron_polaron_binding_meV": 3.2, "electron_polaron_mass_m_e": 0.63, "hole_frohlich_coupling": 0.182, "hole_polaron_binding_meV": 4.4, "hole_polaron_mass_m_e": 0.9, "mean_longitudinal_polar_phonon_meV": 24}, "ground_state": {"method": "r²SCAN", "program": "dft", "energy_above_hull_meV_per_atom": 10, "magnetic_order": "none"}, "notes_on_the_results": {"notes": ["ε∞ is 18.81 and ε₀ is 21.8, and 1/ε∞ − 1/ε₀, as a mean over directions, is 0.00739. The longitudinal polar modes that screen most lie between 20 and 26 meV.", "Electrons, at the zone-boundary point k = (0, 0, 1): the conductivity mass is 0.62, and α uses ⟨√m⟩² = 0.56. Summed over the polar modes, α is 0.13, and with a mean phonon of 24 meV the length √(ħ/2mω) is 16.8 Å. The polaron is bound by 3.2 meV, and its mass is 0.63. At 0.16 Å⁻¹ from this edge the band is still within 0.05 eV of it, so these carriers' values are rough.", "Holes, at Γ: the conductivity mass is 0.87, and α uses ⟨√m⟩² = 1.1, over 3 bands. Summed over the polar modes, α is 0.18, and with a mean phonon of 24 meV the length √(ħ/2mω) is 12.2 Å. The polaron is bound by 4.4 meV, and its mass is 0.90. By direction and band, the masses run from about 0.20 to 5.9 or more, so one mass stands for them only roughly. Another valley at the zone-boundary point k = (0.5, 0.5, 0), 0.08 eV further from the gap, is left out.", "Each band within 0.12 eV of an edge is calculated out to 0.4 Å⁻¹ from it, and interpolated smoothly between the calculated directions. The conductivity mass is from the carriers' mean squared speed in those bands, by Boltzmann's weights. Their kT is set to two fifths of the phonons' energy, so that a parabolic band's current would be carried at that energy.", "For the coupling and the range of masses, a band is taken as a parabola in each direction, which understates α and the polaron's mass where it flattens further out. Where it doesn't reach the phonons' energy, the parabola is fitted where it comes nearest to that, and is rough. In the coupling, a split-off band counts by its Boltzmann factor at 300 K, or is left out if it's over 0.04 eV away and flat in some direction. A polaron's mass is the conductivity mass times the factor that Feynman's whole solution gives for the ellipsoid that best fits its band.", "With so narrow a calculated gap, ε∞ and a light band's mass can be far off, and the polarons' values with them.", "The remaining notes are on the crystal's structure and ground state.", "Without spin–orbit coupling, a narrow gap in r²SCAN of a compound of Sb, Te, Hg or Tl can be too wide as well as too narrow."]}, "run_times": {"this_property": ["r²SCAN DFPT Γ-point phonons, permittivity and Born charges with their ground state (11 atoms, 5×5×5 k-mesh, further k-points of its own for the field's response): 62 s on 16 vCPUs (AMD EPYC).", "r²SCAN single point with band energies, 5 runs (11 atoms, 5×5×5 k-mesh): from 18 s (bands at 4 k-points) to 48 s (bands at 49 k-points) on 4 vCPUs (Intel Xeon), summing to 2.6 min.", "r²SCAN single point with band energies (11 atoms, 5×5×5 k-mesh, bands at 169 k-points): 48 s on 4 vCPUs (Intel Xeon).", "Together these used 30 vCPU-minutes."]}}